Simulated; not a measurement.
{"formula": "CoNiIr2", "space_group": "C2/m", "property": "optical response and colour of a metal", "method": {"name": "r²SCAN", "program": "dft", "known_error": "In our tests on 21 metals, its reflectance near 633 nm missed the measured one by 4 percentage points in the median, but by 19 to 28 in copper, TiN and AuAl₂, and in an earlier test by 38 in VN."}, "notes": ["The spectrum is that of independent particles, without local fields or spin–orbit coupling. The free electrons' damping isn't calculated, but taken as 0.1 eV. The transitions between bands are smeared by 0.1 eV, and their lifetimes, which would smooth peaks and dips, are left out.", "A reflectance is a flat surface's at normal incidence, and the colour is that of its mirror reflection in daylight. They and ε are means over polarisations. The film is free-standing and has that mean ε, and the sunlight is AM1.5G. The sphere is far smaller than the wavelength, and a value for a range is a mean over photon energy.", "These are the figures of the magnetic order that is given, and can change much with that order. The plasma energy and colour can be far off if the moments are false.", "The lowest plasmon is taken as the first energy at which ε₁ rises through zero with an ε₂ under 2, or under 5 if that zero is sharp.", "The remaining notes are on the crystal's structure and ground state.", "r²SCAN puts the magnetic metals Cr, Fe and Co too low in energy beside many of their compounds, so one that has been made can seem unstable, most of all where that element is among its competing phases.", "r²SCAN can give a metal moments that are too large, or that the real one lacks, and can choose the wrong order."], "structure": {"cell": {"a": 8.524, "b": 2.648, "c": 4.611, "beta": 100.16}, "sites": [["Co", "2a", 0, 0, 0], ["Ni", "2d", 0, 0.5, 0.5], ["Ir", "4i", 0.2513, 0, 0.7493]], "relaxed_in": "r²SCAN", "starting_structure": "a calculated one from the Alexandria database"}, "values": {"unscreened_plasma_energy_of_free_electrons_eV": 6.88, "least_unscreened_plasma_energy_over_polarisations_eV": 5.66, "polarisation_of_plasmon_and_onset": "in the direction in which the crystal conducts best", "lowest_plasmon_eV": null, "interband_onset_eV": null, "reflectance_percent": {"450 nm": 67, "550 nm": 68, "633 nm": 71, "650 nm": 72}, "permittivity_at_633_nm": {"ε1": -16, "ε2": 27}, "interband_ε2": {"0.5 eV": 105, "0.75 eV": 87, "1 eV": 58, "1.25 eV": 47, "1.5 eV": 41, "2 eV": 26, "3 eV": 18, "5 eV": 6.2}, "plasmonic_quality_−ε1/ε2_at_633_nm": 0.6, "colour_CIELAB": {"L*": 86, "a*": 1, "b*": 1, "C*": 2}, "sunlight_absorbed_by_an_opaque_piece_percent": 26, "daylight_through_a_10_nm_film_percent": 15, "width_of_hyperbolic_range_eV": 0.0, "absorption_of_a_small_sphere_in_water_um2_per_um3": {"400 to 700 nm": 10, "700 to 1350 nm": 2.5}, "mean_interband_ε2_from_800_to_2500_nm": 66}, "ground_state": {"method": "r²SCAN", "program": "dft", "energy_above_hull_meV_per_atom": 38, "magnetic_order": "ferromagnetic"}, "notes_on_the_results": {"notes": ["The free electrons' plasma energy is 6.88 eV (7.6 along b, 7.2 at 3° from c and 5.7 nearly perpendicular to the bc plane). The plasmon is given for light polarised in the direction in which the crystal conducts best. That polarisation's ε₁ first rises through zero at 7.41 eV, but with an ε₂ of 3.8 that is too damped to count as a plasmon. With such a loss a zero counts only if its width is under a fifth of its energy, and this one's width is 4.23 eV. That polarisation has no plasmon up to 24 eV.", "For light polarised in the direction in which the crystal conducts best, the ε₂ of the transitions between bands is already over 1 at 0.3 eV, the lowest energy that is looked at, so no onset is given.", "At 633 nm, depending on the polarisation, the reflectance runs from 67 to 73%, a contrast of 6 points.", "The absorption of a small sphere of it in water has no strong, clear peak between 0.5 and 5 eV, but rises to 82 μm² per μm³ by 5 eV. The sphere's plasmon needs ε₁ near −3.5 and a small ε₂.", "From 7.37 eV to 7.84 eV, ε₁ is negative for one polarisation and positive for another. But to count as hyperbolic it has to be larger in size than ε₂ in both, and no such range is 0.05 eV wide. Within that stretch it comes nearest at 7.49 eV, where ε is −0.27 + 3.9i nearly perpendicular to the bc plane and 0.29 + 3.9i at 6° from c."]}, "run_times": {"this_property": ["r²SCAN single point with independent-particle optics (4 atoms, 4,752 k-points, 2,376-point k-mesh for the optics, 76 bands, k·p interpolation between the k-points, spin-polarised): 2.9 min on 16 vCPUs (Intel Xeon)."]}}